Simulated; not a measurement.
{"formula": "Rb2Ho2PaSe6", "space_group": "C2/m", "property": "band gap", "method": {"name": "HSE06, without phonons or spin–orbit coupling", "program": "Our DFT code (and our DFT code for the ground state's spin–orbit coupling)", "known_error": "We have no test on such magnets, and in our tests on four magnetic dioxides of actinides HSE06 missed the measured gap by 0.3 eV on average."}, "notes": ["Real 4f levels can lie within the gap, and absorb light below it.", "Spin–orbit coupling, which is left out, splits a partly filled f shell, and may change this gap markedly.", "Coordinates of k are in the reciprocal axes of the conventional cell.", "The remaining notes are on the crystal's structure and ground state.", "Few compounds of Pa have been made, so a missing competing phase is likelier than usual.", "Ho is calculated as trivalent, with its 4f electrons held in the core, so their moment and levels are left out. Its PAW file is pslibrary's, regenerated with an added f projector that was set by agreement with VASP.", "A partly filled 5f shell has several states in r²SCAN, and a calculation can end in one that is up to 0.1 eV per atom above the lowest, with another gap and another ranking of the magnetic orders.", "r²SCAN puts the filled 5f levels of protactinium too high and the empty ones too low, so the real gap may be much wider than r²SCAN's.", "r²SCAN+rVV10 can choose the wrong magnetic order, or give one to a crystal that really has none."], "caution": "The crystal's structure or ground state is in some doubt; see the notes after the results.", "values": {"band_gap_eV": 2.12, "gap_type": "direct", "valence_top_at": "zone-boundary point k = (0.5, 0.5, −0.5)", "conduction_bottom_at": "zone-boundary point k = (0.5, 0.5, −0.5)", "least_direct_gap_eV": 2.12, "band_gap_with_spin_orbit_eV": null}, "structure": {"cell": {"a": 7.173, "b": 12.44, "c": 8.399, "beta": 106.62}, "sites": [["Rb", "4g", 0, 0.167, 0], ["Ho", "4h", 0, 0.3334, 0.5], ["Pa", "2c", 0, 0, 0.5], ["Se", "4i", 0.27, 0, 0.3056], ["Se", "8j", 0.2323, 0.1671, 0.6944]], "relaxed_in": "r²SCAN+rVV10", "starting_structure": "a calculated one from the Alexandria database"}, "ground_state": {"method": "r²SCAN+rVV10", "program": "Our DFT code, and our DFT code for spin–orbit coupling", "energy_above_hull_meV_per_atom": 2, "band_gap_eV": 0.8, "band_gap_with_spin_orbit_eV": 0.65, "magnetic_order_without_4f_moments": "ferromagnetic", "kind_of_order_is_decided_in_this_method": false}, "notes_on_the_results": {"notes": ["Both edges belong to the majority spin.", "The valence bands are as high at the zone-boundary point k = (0, 1, 0), to within 0.01 eV.", "HSE06 with spin–orbit coupling isn't set up here for magnets. The change that the coupling makes in r²SCAN+rVV10 would leave a gap of 1.97 eV, but what it does to this partly filled shell there needn't hold in HSE06.", "The remaining notes are on the crystal's structure and ground state.", "The ground state's moments on protactinium are the spins alone, without the orbital moments that spin–orbit coupling brings. The real moments on protactinium, and their order, may be quite different, or they may vanish.", "The magnetic order is undecided, since the lowest states are too close to rank with confidence.", "The earlier builds can't add it with PAW files that hold 4f electrons in the core. The runs started from the ground state's moments, but not from its filling of the f orbitals, and may have ended in another. The two runs' gaps are 0.71 eV with the coupling and 0.86 eV without it, and the gap that is given adds that change to the ground state's own. The run with the coupling was started afresh, and also from the state without it. The starts ended within 0.1 meV per atom of each other, and the first is given."]}, "run_times": {"this_property": ["Our DFT code, HSE06 single point with band energies, 2 runs (11 atoms, 3×3×3 k-mesh, bands at 5 k-points, spin-polarised): 4.4 to 6.0 min each on 16 vCPUs (Intel Xeon).", "Our DFT code, PBEsol+U single point, with its SCF unconverged (11 atoms, 8 k-points, spin-polarised): 97 s on 4 vCPUs (Intel Xeon).", "Our DFT code, PBEsol+U single point, 2 runs (11 atoms, 8 k-points, spin-polarised): 22 to 64 s each on 4 vCPUs (Intel Xeon).", "Our DFT code, PBEsol+U search for the lowest filling of the orbitals (11 atoms, 8 k-points, spin-polarised, light settings): 40 s on 4 vCPUs (Intel Xeon).", "Together these used 3.0 vCPU-hours."]}}